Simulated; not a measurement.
{"formula": "CePdPb", "space_group": "P-62m", "property": "magnetic ground state among collinear orders", "method": {"name": "r²SCAN", "program": "dft", "known_error": "On compounds of Ce, Yb and the actinides in our tests, it told rightly whether a magnet has a net moment or is an antiferromagnet in 29 of 41, and gave moments to 30 of 43 that have no magnetic order."}, "notes": ["The moments are spins alone, and a site's is that within a sphere whose radius is about 0.4 of its atom's shortest bond.", "The values with spin–orbit coupling rest on a further run, with no atom moved and the spins started along c. All the others leave it out. A small change in Ce's spin doesn't show that the coupling matters little.", "The polarisation is averaged over about 0.1 eV.", "r²SCAN leaves the 4f electron of trivalent Ce at the Fermi level, which can make an insulator a metal. A partly filled 4f shell has several states in r²SCAN, and a calculation can end in one that is up to 0.1 eV per atom above the lowest.", "r²SCAN can give a metal moments that are too large, or that the real one lacks, and can choose the wrong order.", "The moment on Ce is the spin alone, without the orbital moment, which opposes the spin and is usually larger."], "caution": "Some of these results are doubtful; see the notes after them.", "values": {"magnetic_order": "ferromagnetic", "kind_of_order_is_decided_in_this_method": false, "net_moment_μB_per_formula_unit": 1.07, "magnetisation_T": 0.17, "site_moments_μB": {"Ce": 1.02}, "spin_polarisation_at_fermi_level_percent": 29, "with_spin_orbit": {"sizes_of_spin_moments_μB": {"Ce": 1.01}, "net_spin_moment_μB_per_formula_unit": 1.07}, "without_it_on_the_same_k_points": {"sizes_of_spin_moments_μB": {"Ce": 1.02}, "net_spin_moment_μB_per_formula_unit": 1.08}, "list_of_orders": [{"order": "spins opposed in none of the Ce–Ce pairs at 4.10 Å, all at 4.14 Å and none at 5.54 Å", "energy_meV_per_magnetic_atom": -38}, {"order": "spins opposed in 2/3 of the Ce–Ce pairs at 4.10 Å, all at 4.14 Å and 2/3 at 5.54 Å", "energy_meV_per_magnetic_atom": -36}, {"order": "parallel spins", "energy_meV_per_magnetic_atom": 0}, {"order": "spins opposed in 1/3 of the Ce–Ce pairs at 4.10 Å, all at 4.14 Å and 2/3 at 5.54 Å", "energy_meV_per_magnetic_atom": 0.6}]}, "structure": {"cell": {"a": 7.785, "c": 4.185}, "sites": [["Ce", "3f", 0.4118, 0, 0], ["Pd", "1a", 0, 0, 0], ["Pd", "2d", "1/3", "2/3", 0.5], ["Pb", "3g", 0.7448, 0, 0.5]], "relaxed_in": "r²SCAN", "starting_structure": "a calculated one from the Open Quantum Materials Database"}, "ground_state": {"method": "r²SCAN", "program": "dft", "energy_above_hull_meV_per_atom": 0}, "notes_on_the_results": {"notes": ["Spin–orbit coupling's changes are from two runs, with it and without it. The run without it is a repeat from larger moments, since a first one ended in another state. The run without it has the ground state's energy to within 3 meV per atom, and no repeat with it ended clearly lower, though a few starts can't rule out a lower state.", "By their coarse meshes of k-points, the list's energies can be several meV off.", "The magnetic order is undecided, since the states that were compared may fill their orbitals differently. The values are for the one that ends lowest.", "This is the lowest state found from nine collinear starts. The list's distances and energies, per Ce, are from rougher runs with fewer k-points, on the structure relaxed from parallel spins. With the full k-points, and relaxed only where that promised a gain, the best other state lies 129 meV per Ce higher. The list leaves out further states, from +1.6 up.", "The rougher runs and the final ones disagree by far more than their k-points explain, so they probably reached different fillings of the orbitals. So the differences from parallel spins in the list aren't couplings of the spins, and the order is in doubt."]}}